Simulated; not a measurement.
{"formula": "Fe3C", "space_group": "Pnma", "property": "plasma frequency and Fermi velocity", "method": {"name": "r²SCAN", "program": "The DFT code and BoltzTraP2 26.3.1", "known_error": "In our tests on 28 metals, its plasma frequencies missed the measured ones by 13% in the median and were mostly too high, most of all in the magnets Fe and FeSn, at 1.7 and 2.6 times the measured."}, "notes": ["BoltzTraP2 interpolated the bands from 576 irreducible k-points. The sums over the Fermi surface are at 300 K, without spin–orbit coupling. The plasma frequency is Drude's, unscreened. All electrons are taken to have one mean free path λ, which isn't calculated. Correlations that make electrons heavier are left out.", "These are the figures of the magnetic order that is given, and can change much with that order.", "The remaining notes are on the crystal's structure and ground state.", "A real form can lie above another if it is made at high pressure or temperature. DFT can also misrank two forms, as r²SCAN puts rutile above anatase, and hcp Co above bcc.", "r²SCAN puts the magnetic metals Cr, Fe and Co too low in energy beside many of their compounds, so one that has been made can seem unstable, most of all where that element is among its competing phases.", "r²SCAN can give a metal moments that are too large, or that the real one lacks, and can choose the wrong order."], "caution": "The crystal's structure or ground state is in some doubt; see the notes after the results.", "structure": {"cell": {"a": 5.172, "b": 6.53, "c": 4.559}, "sites": [["Fe", "4c", 0.0394, 0.25, 0.1654], ["Fe", "8d", 0.1748, 0.0618, 0.6631], ["C", "4c", 0.3738, 0.25, 0.9386]], "relaxed_in": "r²SCAN", "starting_structure": "a measured one from the Crystallography Open Database"}, "values": {"plasma_frequency_eV": 3.38, "rms_fermi_velocity_1e5_m_per_s": 2.72, "resistivity_times_mean_free_path_1e-16_ohm_m2": 14.5, "lowest_plasma_frequency_eV": 3.32, "highest_plasma_frequency_eV": 3.46, "resistivity_times_mean_free_path_along_best_axis_1e-16_ohm_m2": 12.8, "resistivity_times_mean_free_path_along_worst_axis_1e-16_ohm_m2": 15.7, "spin_polarisation_of_current_percent": 58}, "ground_state": {"method": "r²SCAN", "program": "dft", "energy_above_hull_meV_per_atom": 157, "magnetic_order": "ferromagnetic"}, "notes_on_the_results": {"notes": ["The plasma frequency is 3.46 eV along b, 3.35 along a and 3.32 along c, with a root mean square of 3.38.", "The resistivity times λ is 12.8 × 10⁻¹⁶ Ω m² along b, 15.2 along c and 15.7 along a, with a harmonic mean of 14.5.", "The mean plasma frequency is 3.00 eV for the majority spin and 1.55 eV for the minority spin, which add in squares. In these sums the two spins have 0.17 and 0.40 states per eV and atom, with root-mean-square velocities of 4.44 and 1.49 × 10⁵ m/s. With one relaxation time, the current's spin polarisation is 58%, in favour of the majority spin.", "The remaining notes are on the crystal's structure and ground state.", "Another structure of this formula, one from the Materials Project in space group P6_322, lies 8 meV per atom below the crystal."]}, "run_times": {"this_property": ["r²SCAN single point with band energies, 8 runs (16 atoms, 560 k-points, spin-polarised): from 21 s (bands at 160 k-points) to 44 s (bands at 288 k-points) on 16 vCPUs (AMD EPYC), summing to 4.0 min.", "BoltzTraP2, band interpolation and Boltzmann transport, 3 runs (16 atoms): from 6 s (20 bands, 96 irreducible k-points) to 9 s (22 bands, 220 irreducible k-points) on 4 vCPUs (AMD EPYC), summing to 23 s.", "Together these used 65 vCPU-minutes."]}}